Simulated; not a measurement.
{"formula": "La2CuGa", "space_group": "P4/mmm", "property": "optical response and colour of a metal", "method": {"name": "r²SCAN", "program": "dft", "known_error": "In our tests on 21 metals, its reflectance near 633 nm missed the measured one by 4 percentage points in the median, but by 19 to 28 in copper, TiN and AuAl₂, and in an earlier test by 38 in VN."}, "notes": ["The spectrum is that of independent particles, without local fields or spin–orbit coupling. The free electrons' damping isn't calculated, but taken as 0.1 eV. The transitions between bands are smeared by 0.1 eV, and their lifetimes, which would smooth peaks and dips, are left out.", "A reflectance is a flat surface's at normal incidence, and the colour is that of its mirror reflection in daylight. They and ε are means over polarisations. The film is free-standing and has that mean ε, and the sunlight is AM1.5G. The sphere is far smaller than the wavelength, and a value for a range is a mean over photon energy.", "r²SCAN puts the filled d bands of Cu too high, so any transitions from them begin too low, in a true metal by some tenths of an eV. These are the figures of the magnetic order that is given, and can change much with that order. The plasma energy and colour can be far off if the moments are false. r²SCAN misplaces the f levels of La, so the transitions from or to them are unreliable.", "The lowest plasmon is taken as the first energy at which ε₁ rises through zero with an ε₂ under 2, or under 5 if that zero is sharp. The strongest peak of energy loss can lie far higher. Over 8 eV ε₁ often grazes zero, so the plasmon can be many eV wide, and another zero could have counted. Its energy hasn't been tested against measurement."], "caution": "The crystal's structure or ground state is in some doubt; see the notes after the results.", "structure": {"cell": {"a": 3.676, "c": 7.565}, "sites": [["La", "2g", 0, 0, 0.2436], ["Cu", "1c", 0.5, 0.5, 0], ["Ga", "1d", 0.5, 0.5, 0.5]], "relaxed_in": "r²SCAN", "starting_structure": "a calculated one from the Alexandria database"}, "values": {"unscreened_plasma_energy_of_free_electrons_eV": 4.15, "least_unscreened_plasma_energy_over_polarisations_eV": 4.0, "polarisation_of_plasmon_and_onset": "none, as they are those of the mean ε", "lowest_plasmon_eV": 11.63, "interband_onset_eV": null, "reflectance_percent": {"450 nm": 60, "550 nm": 62, "633 nm": 59, "650 nm": 59}, "permittivity_at_633_nm": {"ε1": -4.0, "ε2": 22}, "interband_ε2": {"0.5 eV": 43, "0.75 eV": 29, "1 eV": 41, "1.25 eV": 40, "1.5 eV": 29, "2 eV": 22, "3 eV": 9.2, "5 eV": 8.3}, "plasmonic_quality_−ε1/ε2_at_633_nm": 0.18, "colour_CIELAB": {"L*": 82, "a*": -1, "b*": 2, "C*": 2}, "sunlight_absorbed_by_an_opaque_piece_percent": 38, "daylight_through_a_10_nm_film_percent": 22, "width_of_hyperbolic_range_eV": 0.0, "absorption_of_a_small_sphere_in_water_um2_per_um3": {"400 to 700 nm": 18, "700 to 1350 nm": 4.5}, "mean_interband_ε2_from_800_to_2500_nm": 36}, "ground_state": {"method": "r²SCAN", "program": "dft", "energy_above_hull_meV_per_atom": 76, "magnetic_order": "ferromagnetic", "kind_of_order_is_decided_in_this_method": false}, "notes_on_the_results": {"notes": ["The free electrons' plasma energy is 4.15 eV (4.2 across c and 4.0 along c). The mean ε₁ first rises through zero at 0.76 eV, but with an ε₂ of 33 that is too damped to count as a plasmon. The lowest zero that is sharp, or has little loss, is the plasmon at 11.63 eV.", "Up to 8 eV, the mean ε₂ of the transitions between bands has a local peak of 42 at 1.1 eV. It is already over 1 at 0.3 eV, the lowest energy that is looked at, so no onset is given. A clear window, in which it stays under 1 just above the plasmon, is looked for only where the plasmon lies under 5 eV.", "At 633 nm, depending on the polarisation, it reflects 58% across c and 60% along c, a contrast of 2 points.", "The absorption of a small sphere of it in water has no strong, clear peak between 0.5 and 5 eV, but rises to 64 μm² per μm³ by 5 eV. The sphere's plasmon needs ε₁ near −3.5 and a small ε₂.", "From 0.72 eV to 1.19 eV, ε₁ is negative for one polarisation and positive for another, and that is the widest of several such stretches. But to count as hyperbolic it has to be larger in size than ε₂ in both, and no such range is 0.05 eV wide. Within that stretch it comes nearest at 0.78 eV, where ε is 8.7 + 29i across c and −12 + 40i along c.", "The remaining notes are on the crystal's structure and ground state.", "Another structure of this formula, one from Alexandria in space group Pmmn, lies 34 meV per atom below the crystal.", "DFT often gives a metal weak moments that the real one lacks, so this one's may not be real."]}, "run_times": {"this_property": ["r²SCAN single point with independent-particle optics (4 atoms, 1,944 k-points, 82 bands, k·p interpolation between the k-points, spin-polarised): 4.0 min on 4 vCPUs (Intel Xeon)."]}}